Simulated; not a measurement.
{"formula": "YSc2ZrN4", "space_group": "P2/m", "property": "orbital make-up of the electronic states", "method": {"name": "r²SCAN, with Löwdin's projections of the states", "program": "our DFT code", "known_error": "In our tests on 61 crystals, our DFT code and VASP agreed within 0.05 eV on a centre and 1 point on a share nine times in ten, but another choice of orbitals often changes a share by 10 to 60% of itself, and typically moves a centre by 0.1 eV, or by 0.3 for an early metal's d and 0.7 for a metal's p."}, "notes": ["Our DFT code projects the states on free atoms' orbitals, made orthogonal by Löwdin's method, and our own script averages over energy, so counts and shares are approximate.", "A shell's centre is the mean energy of the middle 80% of its filled states, over all its element's atoms, and its marks are the means around their 10% and 90% points. Its count includes its share of the bonds, so a formally empty shell has one too.", "What a shell has below the lowest energy that is counted, as in the 2s bands of N, O and F, is left out, so its count can be short.", "Energies are from the Fermi level, and states are counted down to −12 eV. A shell may have gaps between its marks, so its centre is a mean and needn't be a level. Weight in a distant band can pull a mark far out, and the centre too.", "Densities of states are of both spins, and are converged to about 5%, except beside narrow peaks and in dips. Those at the Fermi level are averaged over about 0.1 eV, so beside a steep edge they take in its tail.", "The rest of the states lies in shells that aren't named, such as most elements' outer s, or in no orbital, as between the atoms. Most metals' empty p shells aren't projected on, so their neighbours' counts and shares take in part of that weight.", "The d shells of Y and Sc are wide enough to take in part of the neighbours' states, so their weight in the filled states and at the Fermi level can be too high."], "values": {"filled_shells": {"Y 4d": {"electrons_per_atom": 1.6, "centre_eV": -4.03, "lower_mark_eV": -5.7, "upper_mark_eV": -1.8}, "Sc 3d": {"electrons_per_atom": 1.4, "centre_eV": -3.74, "lower_mark_eV": -5.4, "upper_mark_eV": -1.3}, "Zr 4d": {"electrons_per_atom": 2.2, "centre_eV": -4.2, "lower_mark_eV": -5.7, "upper_mark_eV": -1.2}, "N 2p": {"electrons_per_atom": 4.2, "centre_eV": -4.03, "lower_mark_eV": -5.5, "upper_mark_eV": -2.8}}, "states_at_the_fermi_level_per_eV_per_atom": 0.15, "mean_states_per_eV_per_atom_in_ranges_from_the_fermi_level": {"−1.5 to 0 eV": 0.083, "−0.3 to 0 eV": 0.14, "0 to 0.3 eV": 0.18, "0 to 1.5 eV": 0.26}, "shares_at_the_fermi_level_percent": {"Sc 3d": 36, "Zr 4d": 29, "N 2p": 18, "Y 4d": 13, "the rest": 2}, "states_at_the_fermi_level_per_eV_per_atom_of_its_element": {"Y 4d": 0.16, "Sc 3d": 0.22, "Zr 4d": 0.35, "N 2p": 0.055}}, "structure": {"cell": {"a": 5.633, "b": 3.265, "c": 5.673, "beta": 109.44}, "sites": [["Y", "1a", 0, 0, 0], ["Sc", "1e", 0.5, 0.5, 0], ["Sc", "1g", 0.5, 0, 0.5], ["Zr", "1f", 0, 0.5, 0.5], ["N", "2m", 0.253, 0, 0.7423], ["N", "2n", 0.2582, 0.5, 0.2634]], "relaxed_in": "r²SCAN", "starting_structure": "a calculated one from the Alexandria database"}, "ground_state": {"method": "r²SCAN", "program": "our DFT code", "energy_above_hull_meV_per_atom": 44, "magnetic_order": "none"}, "notes_on_the_results": {"notes": ["Within 1.5 eV of the Fermi level the density of states, per eV and atom and averaged over about 0.1 eV, is highest (0.39) at the upper end of that range. Within 1.5 eV of the Fermi level it is lowest (0.010) at the lower end of that range."]}, "run_times": {"this_property": ["Our DFT code, r²SCAN single point with density of states (8 atoms, 539 k-points, 3,120-point k-mesh for the density of states): 30 s on 16 vCPUs (Intel Xeon)."]}}